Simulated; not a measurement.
{"formula": "Ca2LaNbO6", "space_group": "R3", "property": "quasiparticle band gap", "method": {"name": "G₀W₀ from r²SCAN, without phonons or spin–orbit coupling, but for the values that name the coupling", "program": "dft", "known_error": "In our tests on 47 oxides of early transition metals, G₀W₀ from r²SCAN was nearly always too wide: by 0.3 eV on average against ten band gaps, and by 1.2 against 37 edges of absorption. With Ti, V or Cr that is probably partly because our basis is incomplete."}, "notes": ["r²SCAN puts the empty f levels of La among the d levels and mixes the two, which GW on fixed orbitals can't undo. Where those states form the conduction bottom, the gap can come out too wide. In our tests on eleven such crystals, a start from HSE06 gave from 0.7 eV less to 0.5 more than one from r²SCAN, and 0.2 less in the median, where in other wide gaps it gives 0.2 to 0.5 more.", "For the gap with spin–orbit coupling, each band edge is moved as the coupling moves it in r²SCAN.", "Excitons absorb light below this gap: by some tens of meV in a covalent semiconductor, by up to several tenths of an eV in an oxide, and by 1 to 4 eV where molecular ions or separate groups, such as NO₂⁻ or VO₄³⁻, hold them.", "The DFT code gives the quasiparticle levels, and our own scripts extrapolate them in plane waves and k-points and interpolate them onto a denser mesh of k-points.", "Coordinates of k are in the reciprocal axes of the conventional cell.", "The remaining notes are on the crystal's structure and ground state.", "The crystal lies 60 meV per atom above another structure of this formula, one built by analogy with a form of Ca₂NdNbO₆, in space group Pc."], "values": {"band_gap_eV": 5.9, "gap_type": "indirect", "valence_top_at": "near k = (0.45, −0.42, 0.36)", "conduction_bottom_at": "near k = (0.56, −0.18, 0.73)", "least_direct_gap_eV": 5.99, "least_direct_gap_at": "zone-boundary point k = (0.5, 0, 0.5)", "numerical_error_eV": 0.08, "quasiparticle_weight_at_valence_top": 0.76, "quasiparticle_weight_at_conduction_bottom": 0.79, "gap_between_the_same_states_in_r²SCAN_eV": 4.24, "gap_between_the_same_states_with_bare_exchange_eV": 14.7, "band_gap_with_spin_orbit_eV": 5.85, "gap_type_with_spin_orbit": "indirect, but nearly direct", "valence_top_with_spin_orbit_at": "near k = (0.48, −0.45, 0.46)", "least_direct_gap_with_spin_orbit_eV": 5.92}, "structure": {"cell": {"a": 5.771, "c": 14.967}, "sites": [["Ca", "3a", 0, 0, 0], ["Ca", "3a", 0, 0, 0.4956], ["La", "3a", 0, 0, 0.2241], ["Nb", "3a", 0, 0, 0.71], ["O", "9b", 0.0163, 0.3926, 0.4383], ["O", "9b", 0.066, 0.6712, 0.2839]], "relaxed_in": "r²SCAN", "starting_structure": "a calculated one from the Alexandria database"}, "ground_state": {"method": "r²SCAN", "program": "dft", "energy_above_hull_meV_per_atom": 60, "band_gap_eV": 4.24, "magnetic_order": "none"}, "notes_on_the_results": {"notes": ["On 50 k-points, with the screening and the empty bands cut off at 100 eV, G₀W₀'s gap is an unconverged 5.67 eV. Extrapolating the mesh, from 16 and 50 points, changes that by −0.01 eV. Extrapolating the basis, by runs with harder PAW files and cutoffs of up to 260 eV on a coarser mesh, and by a remainder that is fitted to higher cutoffs in small cells, changes it by +0.24 eV. An edge lies between the mesh's points, where the correction is interpolated. The numerical error is about ±0.08 eV, mostly from the basis."]}, "run_times": {"this_property": ["G₀W₀@r²SCAN quasiparticle energies with their ground state, 6 runs (10 atoms): from 9 s (4 k-points, 367 bands, 100 eV screening cutoff) to 2.4 min (50 k-points, 367 bands, 100 eV screening cutoff) on 4 vCPUs (Intel Xeon), summing to 4.7 min.", "r²SCAN single point with band energies, 2 runs (10 atoms, 4×4×4 k-mesh): 12 s (bands at 5 k-points) and 13 s (bands at 10 k-points) on 4 vCPUs (Intel Xeon).", "r²SCAN+SOC single point with band energies (10 atoms, 4×4×4 k-mesh, with a search for the band edges over many further k-points): 12 s on 16 vCPUs (Intel Xeon).", "Together these used 24 vCPU-minutes."]}}